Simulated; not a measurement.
{"formula": "AgInTe2", "space_group": "P-4m2", "property": "piezoelectric response", "method": {"name": "r²SCAN+rVV10, from the Berry phases and stresses of strained cells, the Born charges and the vibrations at Γ, at 0 K, with the response to a field in r²SCAN", "program": "dft", "known_error": "In our tests of r²SCAN on three crystals like wurtzite, d₃₃ was 2 to 20% from the measured one, and a soft crystal's coefficients, or those whose electrons' and atoms' parts largely cancel, can be much further off."}, "notes": ["The coefficients are the independent ones of one domain, in Voigt's notation, with x along a and y in the plane of a and b. e is for a held strain, and d for a free crystal.", "The values leave out spin–orbit coupling.", "The remaining notes are on the crystal's structure and ground state.", "The ground state's two gaps alone don't show whether spin–orbit coupling has inverted the bands.", "r²SCAN+rVV10 puts Cu's and Ag's filled d levels too high, so such a compound's gap is typically 0.6 to 1.1 eV too narrow, and can close.", "With spin–orbit coupling a gap in r²SCAN+rVV10 is usually too narrow, unless the bands are inverted, so it needn't be nearer the real one than the gap without."], "caution": "Some of these results are doubtful; see the notes after them.", "structure": {"cell": {"a": 4.518, "c": 6.544}, "sites": [["Ag", "1a", 0, 0, 0], ["In", "1c", 0.5, 0.5, 0.5], ["Te", "2g", 0, 0.5, 0.2431]], "relaxed_in": "r²SCAN+rVV10", "starting_structure": "a calculated one from the Alexandria database"}, "values": {"largest_longitudinal_e_C_per_m2": null, "largest_longitudinal_d_pC_per_N": null, "largest_shear_d_pC_per_N": null, "size_of_hydrostatic_d_pC_per_N": null, "largest_longitudinal_g_mV_m_per_N": null, "largest_thickness_coupling_k2_percent": null, "largest_shear_thickness_coupling_k2_percent": null, "largest_clamped_film_e31f_C_per_m2": null, "largest_harvesting_figure_GPa": null, "e_C_per_m2": null, "d_pC_per_N": null}, "ground_state": {"method": "r²SCAN+rVV10", "program": "dft", "energy_above_hull_meV_per_atom": 10, "magnetic_order": "none"}, "notes_on_the_results": {"notes": ["The numbers that follow are only as calculated, and are too unsure to count as results. In r²SCAN+rVV10 the least direct gap is only 0.26 eV, under our limit of 0.3 eV, below which the response to a field may not be converged.", "Piezoelectric stress coefficients, with x along a and y in the plane of a and b: e₁₅ = −0.05 and e₃₁ = −0.12 C/m². Strain coefficients, for a free crystal, as calculated but too unsure to count: d₁₅ = −2.6 and d₃₁ = −2.9 pC/N.", "Elastic constants, with the atoms free and no field: C₁₁ = 68.0, C₁₂ = 27.9, C₁₃ = 39.5, C₃₃ = 56.8, C₄₄ = 18.1 and C₆₆ = 7.4 GPa.", "The longitudinal e is largest in size along (x, y, z) = (0.82, 0.00, 0.58), at −0.08 C/m². Of that, +0.69 comes from the electrons with the atoms held, and −0.77 from the atoms' shifts.", "A plate's most nearly longitudinal thickness vibration has a coupling k² of up to 0.1%, with the plate's normal along (x, y, z) = (0.80, 0.00, 0.60). Along it, the static permittivity with the cell held is 12.9, and the stiffness against stretching is 70 GPa. A shear thickness vibration's k² is up to 0.3%, with the normal along (x, y, z) = (0.49, 0.49, 0.73). Its motion is along (x, y, z) = (0.71, −0.71, 0.00), with an e of 0.08 C/m² in size and a stiffness at zero field of 19.0 GPa. The static permittivity along that normal is 12.7.", "In a film that its substrate holds in the plane, the transverse coefficient e₃₁,f, which is the charge on its faces for a stretch in the plane, is up to 0.12 C/m² in size, with the film's normal along c. With that normal, e₃₁,f is −0.12 C/m² for a stretch along (x, y, z) = (1.00, 0.00, 0.00), against +0.12 for one across that. Of the −0.12, +0.48 comes from the electrons with the atoms held, and −0.60 from the atoms' shifts, to which the vibration at 177 cm⁻¹ (68% In and 32% Te, by kinetic energy) gives −0.39. The harvesting figure e₃₁,f²/ε is up to 0.1 GPa, with the normal along c, where the film's relative permittivity is 12.1.", "In size, the largest longitudinal d is 2.1 pC/N, along (x, y, z) = (0.82, 0.00, 0.58). The largest voltage coefficient g of a plate with electrodes on its faces, which is d over the free crystal's permittivity, both along its normal, is 18.3 mV m/N, along (x, y, z) = (0.81, 0.00, 0.59). The largest shear coefficient of any cut is 5.7 pC/N in size, with the field along c, and the shear in the plane normal to the field. The crystal isn't polar, so an equal pressure on all sides gives no polarisation.", "The electrons' and the atoms' parts largely cancel, so e and the figures that follow from it are rough.", "The remaining notes are on the crystal's structure and ground state.", "The crystal lies 10 meV per atom above another structure of this formula, a measured one (COD 1509412) in space group I-42d."]}, "run_times": {"this_property": ["r²SCAN+rVV10 finite-difference Γ-point phonons with their ground state (4 atoms, 256 k-points): 26 s on 16 vCPUs (AMD EPYC).", "r²SCAN DFPT permittivity and Born charges with their ground state (4 atoms, 256 k-points, 1,372-point k-mesh for the density and further k-points of its own for the field's response): 90 s on 4 vCPUs (AMD EPYC).", "r²SCAN+rVV10 single point with Berry-phase polarisation, 5 runs (4 atoms, 700 k-points): 37 s to 1.7 min each on 4 vCPUs (AMD EPYC), summing to 5.9 min.", "Together these used 37 vCPU-minutes."]}}